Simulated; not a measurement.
{"formula": "La2ZnGa3Al4", "space_group": "P-4m2", "property": "relaxed structure and formation energy", "method": {"name": "r²SCAN", "program": "dft", "known_error": "On alloys and other crystals with few anions or none in our tests, it missed measured formation enthalpies by 0.05 eV per atom and volumes by 1.5% on average. Its competing phases and elements may have used any of our builds. Put on one zero, their energies agreed within 0.13 meV per atom in nine of ten, but about one magnetic run in fifty ended in another state."}, "notes": ["A learned potential took the relaxation's first steps, and DFT finished it. No distortion of lower symmetry was looked for, except any that an order of spins or orbitals brings, so the crystal may be unstable against one.", "The hull is built from a list of measured and predicted phases of these elements, in the same method. Most of those were relaxed by a learned potential and then loosely by DFT, which in a few left the potential's cell as it was.", "The states at the Fermi level are averaged over about 0.1 eV.", "A label such as Ga1 counts that element's sites, in the structure's order.", "Our list of phases has no other structure of this formula, so none was compared."], "structure": {"cell": {"a": 4.382, "c": 10.583}, "sites": [["La", "2g", 0, 0.5, 0.2433], ["Zn", "1a", 0, 0, 0], ["Ga", "1b", 0.5, 0.5, 0], ["Ga", "2g", 0, 0.5, 0.6351], ["Al", "1c", 0.5, 0.5, 0.5], ["Al", "1d", 0, 0, 0.5], ["Al", "2g", 0, 0.5, 0.873]], "relaxed_in": "r²SCAN", "before_relaxation": {"source": "a calculated one from the Alexandria database", "space_group": "P-4m2", "cell": {"a": 4.365, "c": 10.797}, "sites": [["La", "2g", 0, 0.5, 0.2451], ["Zn", "1a", 0, 0, 0], ["Ga", "1b", 0.5, 0.5, 0], ["Ga", "2g", 0, 0.5, 0.6366], ["Al", "1c", 0.5, 0.5, 0.5], ["Al", "1d", 0, 0, 0.5], ["Al", "2g", 0, 0.5, 0.871]]}}, "values": {"formation_energy_eV_per_atom": -0.513, "energy_above_hull_meV_per_atom": 26, "cohesive_energy_eV_per_atom": 3.74, "band_gap_eV": 0.0, "states_at_fermi_level_per_eV_per_atom": 0.39, "unenhanced_sommerfeld_coefficient_mJ_per_K2_per_mol_of_atoms": 0.92, "density_g_per_cm3": 5.39, "volume_Å3_per_atom": 20.32, "magnetic_order": "none", "dimensions_of_bonding": 3, "is_polar": false, "nearest_neighbours_Å": {"Ga–Al": 2.52, "Zn–Al": 2.57, "La–Al": 3.33}, "neighbours": {"La": "8 Al (4 at 3.33 and 4 at 3.49 Å), 6 Ga (4 at 3.36 and 2 at 3.38 Å) and 2 Zn at 3.38 Å", "Zn": "4 Al at 2.57 Å, 4 Ga at 3.10 Å and 4 La at 3.38 Å [distorted cuboctahedron]", "Ga1": "4 Al at 2.57 Å, 4 Zn at 3.10 Å and 4 La at 3.38 Å [distorted cuboctahedron]", "Ga2": "5 Al (1 at 2.52 and 4 at 2.62 Å) and 4 La at 3.36 Å", "Al1 and Al2": "4 Ga at 2.62 Å, 4 Al at 3.10 Å and 4 La at 3.49 Å [distorted cuboctahedron]", "Al3": "3 Ga (1 at 2.52 and 2 at 2.57 Å), 2 Zn at 2.57 Å and 4 La at 3.33 Å"}, "lowest_mixture_of_other_formulas": [{"formula": "LaGa2Al2", "space_group": "I4/mmm", "share_of_atoms": 0.75, "formation_energy_eV_per_atom": -0.551, "structure_is_from": "the Materials Project"}, {"formula": "LaZn2Al2", "space_group": "I4/mmm", "share_of_atoms": 0.25, "formation_energy_eV_per_atom": -0.507, "structure_is_from": "the Materials Project"}], "energy_above_that_mixture_meV_per_atom": 26}, "notes_on_the_results": {"notes": ["The formation energy is relative to double hcp La, hcp Zn, α-Ga and fcc Al.", "No lower state came from starting with parallel or opposed spins."]}, "run_times": {"relaxation_and_ground_state": ["The learned potential PET-MAD, first guess at the structure, which DFT may not use (10 atoms): 10 s on 4 vCPUs (AMD EPYC).", "r²SCAN single point, 8 runs (10 atoms): from 11 s (192 k-points, light settings) to 37 s (192 k-points, spin-polarised, light settings) on 4 vCPUs (AMD EPYC), summing to 3.0 min.", "r²SCAN single point, 4 runs (20 atoms, spin-polarised, light settings): from 11 s (98 k-points) to 19 s (96 k-points) on 16 vCPUs (AMD EPYC), summing to 57 s.", "r²SCAN relaxation (10 atoms, 196 k-points, 5 steps): 10 s on 16 vCPUs (AMD EPYC).", "r²SCAN single point with band energies (10 atoms, 256 k-points, bands at 121 k-points): 12 s on 16 vCPUs (AMD EPYC).", "Together these used 34 vCPU-minutes."]}}